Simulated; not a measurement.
{"property": "formation energy and charge levels of a defect in a 2D semiconductor or insulator", "host": "monolayer HfS₂ (1T)", "formula": "HfS2", "defect": "Ta on a site of Hf beside O on a site of S", "symbol": "Ta_Hf–O_S", "series": ["Atoms on a site of Hf, beside O on a site of S, in monolayer HfS₂, with what is put in changing", "Monolayers with Ta on the site of a cation beside O on the site of an anion, with the host changing"], "method": "Plane-wave PAW DFT in our DFT code, on a free-standing monolayer that repeats only in its plane, with no symmetry and no vibrations. r²SCAN+rVV10 made 55 rough relaxations in a cell of 36 sites at one k-point, from different sites, remade bonds, random moves and net spins, and from the lowest neutral shapes among 120 relaxations in a learned potential. The search had no starts from the learned potential PET-MAD. In 3,051 other cases its starts gave a neutral form over 0.1 eV (4% of a typical gap) below the other first starts' in 1.0%, and such a form of another defect in 2.4%. That test covered only neutral states. r²SCAN+rVV10 relaxed the lowest few at each charge in the main cell of 108 sites at Γ, and HSE06, which has no dispersion here, relaxed the lowest few of those, and each charge's shape at the next. r²SCAN+rVV10 also tried HSE06's lowest. rev-vdW-DF2 relaxed only r²SCAN+rVV10's lowest, or failing that HSE06's. Each of these three functionals has its own lattice, which is held. Forces were brought under 0.025 eV/Å. The charges from −2 to +2 were tried. The screened hybrid is a single point on HSE06's structure. It is r²SCAN with a share of exact exchange that follows the sheet's calculated screening, from 10% at short range to 100% at long range. Spin–orbit coupling is only in the values that name it, which are single points with any moment along the normal. Each listed charge's lowest state in the main cell was tested by our DFT code's search for lower electronic states. A charged cell is corrected to a lone defect by our own form of the dielectric-slab correction (after Komsa and others, Phys. Rev. X 4, 031044), with r²SCAN+rVV10's static polarisabilities and the far atoms' potentials.", "lab_check_and_known_error": "This kind missed its lab check for levels, sites and ionisation energies, and passed it for the type of doping. The levels were measured by tunnelling in Mo and W dichalcogenides on substrates, while these sheets are free, and are themselves uncertain by 0.1 to 0.35 eV. With spin–orbit shifts added, HSE06's one-electron levels missed 21 measured depths by 0.30 eV on average (14% of the gap, against a mark of 10%), mostly by being shallower, and ordered 87% of clearly different pairs rightly. Its charge transition levels missed 12 by 0.29 eV (15%), the screened hybrid's by 0.27 (14%), and both ordered only 55% rightly. HSE06 had the measured type of doping in 24 of 26 cases, and the site, shape or spin in 10 of 14, some of them measured on thicker crystals, and two hosts' ionisation energies missed by 3% on average. Before doubtful measurements were set aside those were 25 of 29, 10 of 15 and, for three hosts, 6%. No formation energy was checked against a measurement. In r²SCAN+rVV10, and mostly in Mo and W dichalcogenides, a cell about twice as large moved formation energies and levels by 0.02 eV on average (under 1% of the mean energy or gap), though a shallow carrier's can move by 0.2. In that functional VASP repeated 49 formation energies to 0.02 eV on average (0.7% of their mean size), and 99 levels to under 0.01 eV (0.3% of the gap). In 59 cases from across this kind, a search with three times the starts found an HSE06 state that was over 0.1 eV lower (4% of a typical gap) at 10 of 195 charges, by up to 0.85 eV, though at none in a Mo or W dichalcogenide.", "definitions": "A defect counts as named while its guests stay near their sites and no other atom leaves its own by most of a bond. Other defects of the same atoms, such as swaps, weren't searched in full. Charge transition levels are thermodynamic, between the lowest shapes and spins found at each charge, and include the weakly screened energy of charging a sheet in vacuum. Of the band gaps, only the screened hybrid's and G₀W₀'s have that energy too, so a level just beyond another method's edge (a negative depth) can be inside a free sheet's gap. The screened hybrid's depths can be a few tenths of an eV too large, as its gap is mostly wider than G₀W₀'s and lacks spin–orbit coupling. A substrate or a dielectric would narrow the gap, and make donors and acceptors shallower. A carrier spreads over the cell if its mean weight on the outer half of the atoms is over 60% of that on all. A charge that is only such a carrier isn't counted, and a method that doesn't hold a charge has no value for its levels. A defect that is positive at mid-gap acts as a donor, and one that is negative as an acceptor, while a neutral one may still be a deep trap. There two charges are given where a level lies within 0.1 eV, and a neutral defect's spread carrier counts as given up. The screening length is 2π times the in-plane polarisability. One-electron levels are Kohn–Sham eigenvalues above that method's valence band, aligned by the far atoms with no charge correction. They're among the ten bands on either side of the last filled one, less those that spread over the cell. Without spin or spin–orbit coupling each holds two electrons. HSE06's solid reservoirs have r²SCAN+rVV10's cells, which are scaled to its own minimum unless they hold layers, chains or molecules. In a limit that is rich in one of the host's elements, the monolayer sets the other's, and no further compound is considered. A method in which the monolayer is unstable against its elements has no such limits. Heights count from the bent sheet, and nearest atoms are in Å from the defect's middle, with z along the normal. Moments are Hirshfeld's. A small v is a vacancy.", "notes": ["At the charge +2, r²SCAN+rVV10 didn't hold a further hole at the defect.", "At the charge -2, HSE06 didn't hold a further electron at the defect."], "host_values": {"lattice_constants_Å": {"HSE06": [3.649], "r²SCAN+rVV10": [3.633], "rev-vdW-DF2": [3.629]}, "bonds_in_HSE06_Å": {"Hf–S": [2.55]}, "band_gap_eV": {"HSE06": 2.18, "screened hybrid": 3.05, "r²SCAN+rVV10": 1.63, "rev-vdW-DF2": 1.22, "r²SCAN+rVV10 with spin–orbit coupling": 1.56, "G₀W₀ from r²SCAN, on HSE06's structure": 3.04}, "valence_band_from_the_vacuum_eV": {"HSE06": -7.06, "screened hybrid": -7.5, "r²SCAN+rVV10": -6.71, "rev-vdW-DF2": -6.52, "r²SCAN+rVV10 with spin–orbit coupling": -6.64}, "static_screening_length_in_r²SCAN+rVV10_Å": 101.8, "carriers_trapped_by_the_perfect_sheet": {"about": "In the same cells and methods, the sheet with no defect was searched for a pair of holes or of electrons that traps itself, from joined atoms and broken bonds, and in HSE06 for a single carrier, from a few distortions. A positive depth means that they are lower trapped than in the band, and a negative one that the state is metastable. No barrier to trapping was calculated, and none of this was checked against a measurement.", "states": [{"carriers": "two holes", "structure_in_HSE06": "Of the host's atoms, these have drawn together: S–S from 3.65 to 2.09 Å. Of the host's atoms, these have drawn apart: Hf–S from 2.55 to 3.66 Å (×2). The sheet bends by 0.2 Å across the cell.", "transition": "(+2/0)", "above_the_valence_band_eV": {"HSE06": -0.27, "screened hybrid": 0.06, "r²SCAN+rVV10": -0.7}}]}, "formation_energy_eV_per_formula_unit": {"HSE06": -5.32, "r²SCAN+rVV10": -5.21, "rev-vdW-DF2": -4.72}}, "formation_energy_when_neutral_eV": {"from bcc Ta, O₂ gas, hcp Hf and α-S": {"HSE06": 0.17, "r²SCAN+rVV10": 0.0, "rev-vdW-DF2": -0.26}, "on the two limits": "They are lower bounds, since a guest's own compounds with the host's elements may form first, which can raise them by several eV.", "Hf-rich, with Ta from bcc Ta and O from O₂ gas": {"HSE06": -2.48, "r²SCAN+rVV10": -2.61, "rev-vdW-DF2": -2.62}, "S-rich, with Ta from bcc Ta and O from O₂ gas": {"HSE06": -5.14, "r²SCAN+rVV10": -5.21, "rev-vdW-DF2": -4.98}}, "energy_to_part_it_into_its_two_neutral_defects_eV": {"HSE06": -0.1, "r²SCAN+rVV10": -0.11, "rev-vdW-DF2": -0.15}, "charge_with_the_Fermi_level_at_mid_gap": {"HSE06": "+1", "screened hybrid": "+1", "r²SCAN+rVV10": "+1", "rev-vdW-DF2": "+1"}, "charges_stable_within_the_gap": {"HSE06": [1, 0], "screened hybrid": [1, 0, -1]}, "charge_transition_levels": [{"transition": "(+1/0)", "from_the_vacuum_eV": {"HSE06": -5.62, "screened hybrid": -5.65, "r²SCAN+rVV10": -5.59, "rev-vdW-DF2": -5.67, "r²SCAN+rVV10 with spin–orbit coupling": -5.59}, "above_the_valence_band_eV": {"HSE06": 1.44, "screened hybrid": 1.84, "r²SCAN+rVV10": 1.11, "rev-vdW-DF2": 0.85, "r²SCAN+rVV10 with spin–orbit coupling": 1.05}, "below_the_conduction_band_eV": {"HSE06": 0.74, "screened hybrid": 1.21, "r²SCAN+rVV10": 0.51, "rev-vdW-DF2": 0.37, "r²SCAN+rVV10 with spin–orbit coupling": 0.51}}, {"transition": "(0/-1)", "from_the_vacuum_eV": {"HSE06": -4.85, "screened hybrid": -4.88, "r²SCAN+rVV10": -4.95, "r²SCAN+rVV10 with spin–orbit coupling": -4.95}, "above_the_valence_band_eV": {"HSE06": 2.21, "screened hybrid": 2.62, "r²SCAN+rVV10": 1.75, "r²SCAN+rVV10 with spin–orbit coupling": 1.69}, "below_the_conduction_band_eV": {"HSE06": -0.02, "screened hybrid": 0.44, "r²SCAN+rVV10": -0.13, "r²SCAN+rVV10 with spin–orbit coupling": -0.13}}], "agreement_of_the_methods": "HSE06, r²SCAN+rVV10 and rev-vdW-DF2 disagree on the sign of the formation energy from the elements, and span 0.43 eV, or 165% of the largest. HSE06, screened hybrid, r²SCAN+rVV10 and rev-vdW-DF2 agree on its charge at mid-gap. From the vacuum, the 4 functionals' (+1/0) levels span 0.08 eV, or 4% of HSE06's gap. From the vacuum, the 3 functionals' (0/-1) levels span 0.10 eV, or 5% of HSE06's gap.", "states": [{"charge": 1, "method": "HSE06", "net_spin_μB": 0, "structure": "One Ta lies 0.14 Å sideways from a site of Hf, with 1 O at 1.97 Å, 5 S at 2.45 (×2), 2.49 (×2) and 2.53 Å and 6 Hf at 3.46 (×2), 3.67 (×2) and 3.75 (×2) Å. One O lies 0.79 Å inwards and 0.11 Å sideways from a site of S, with 1 Ta at 1.97 Å and 2 Hf at 2.19 Å. The two sites are 2.55 Å apart. The Ta and the O are 1.97 Å apart.", "Bader_charges_e": ["Ta +2.47", "O -1.31"], "one_electron_levels_in_the_gap_eV": {"HSE06": ["1.98: empty, 39% on S, 33% on Hf, 27% on Ta"], "r²SCAN+rVV10 with spin–orbit coupling": ["1.34 (×2): empty"]}, "charge_correction_eV": 0.47, "nearest_atoms": ["Ta 0.00 -0.93 -0.11", "O 0.00 0.93 0.54", "Hf 1.75 2.04 -0.14", "Hf -1.76 2.05 -0.14", "S 1.69 -1.99 1.31", "S -1.69 -1.99 1.31", "S 0.00 -3.04 -1.50", "S -1.81 -0.10 -1.60", "S 1.81 -0.10 -1.59", "S 0.00 3.18 -1.59", "S -1.78 4.09 1.34", "S 1.78 4.10 1.34", "S 3.55 1.03 1.34", "S -3.54 1.03 1.34", "Hf 1.81 -4.21 -0.08", "Hf -1.80 -4.22 -0.09", "Hf -3.66 -1.06 -0.10", "Hf 3.66 -1.06 -0.10"]}, {"charge": 0, "method": "HSE06", "net_spin_μB": 1, "structure": "One Ta lies 0.14 Å sideways from a site of Hf, with 1 O at 1.98 Å, 5 S at 2.50 (×2) and 2.54 (×3) Å and 6 Hf at 3.43 (×2), 3.57 (×2) and 3.73 (×2) Å. One O lies 0.79 Å inwards and 0.08 Å sideways from a site of S, with 1 Ta at 1.98 Å and 2 Hf at 2.17 Å. The two sites are 2.54 Å apart. The Ta and the O are 1.98 Å apart.", "largest_moments_μB": ["Ta 0.58", "Hf 0.06", "Hf 0.06"], "Bader_charges_e": ["Ta +2.23", "O -1.32"], "one_electron_levels_in_the_gap_eV": {"HSE06": ["1.22: up, filled, 45% on Ta, 37% on S, 16% on Hf"], "r²SCAN+rVV10 with spin–orbit coupling": ["1.12: filled"]}, "nearest_atoms": ["Ta 0.00 -0.94 -0.10", "O 0.00 0.94 0.52", "Hf 1.74 2.01 -0.18", "Hf -1.75 2.01 -0.18", "S 1.72 -2.03 1.35", "S -1.72 -2.03 1.36", "S 0.00 -3.08 -1.46", "S 1.83 -0.09 -1.64", "S -1.83 -0.09 -1.63", "S 0.00 3.18 -1.62", "S -3.53 1.03 1.33", "S 3.53 1.03 1.33", "S -1.78 4.08 1.31", "S 1.78 4.08 1.31", "Hf -3.57 -1.08 -0.10", "Hf 3.57 -1.08 -0.10", "Hf 1.80 -4.20 -0.03", "Hf -1.80 -4.20 -0.03"]}, {"charge": -1, "method": "HSE06", "net_spin_μB": 2, "structure": "One Ta lies 0.07 Å sideways from a site of Hf, with 1 O at 2.14 Å, 5 S at 2.51, 2.53 (×2) and 2.56 (×2) Å and 6 Hf at 3.42 (×2), 3.53 (×2) and 3.63 (×2) Å. One O lies 0.76 Å inwards from a site of S, with 2 Hf at 2.07 Å and 1 Ta at 2.14 Å. The two sites are 2.54 Å apart. The Ta and the O are 2.13 Å apart.", "largest_moments_μB": ["Ta 1.00", "Hf 0.09", "Hf 0.09", "S 0.07", "S 0.07", "S 0.07", "S 0.07"], "Bader_charges_e": ["Ta +2.01", "O -1.34"], "one_electron_levels_in_the_gap_eV": {"HSE06": ["1.42: up, filled, 41% on Ta, 37% on S, 22% on Hf", "1.60: up, filled, 40% on Ta, 33% on S, 22% on Hf, 5% on O"], "r²SCAN+rVV10 with spin–orbit coupling": ["1.17: filled", "1.43: filled"]}, "charge_correction_eV": 0.46, "nearest_atoms": ["Ta 0.00 -1.01 -0.12", "O 0.00 1.01 0.57", "Hf -1.70 1.95 -0.14", "Hf 1.70 1.95 -0.14", "S 1.73 -2.06 1.40", "S -1.73 -2.06 1.40", "S 0.00 -3.13 -1.48", "S -1.83 -0.08 -1.64", "S 1.83 -0.08 -1.64", "S 0.00 3.17 -1.61", "Hf -3.53 -1.08 -0.08", "Hf 3.53 -1.08 -0.08", "S 3.54 1.02 1.35", "S -3.54 1.02 1.35", "S -1.78 4.09 1.33", "S 1.78 4.09 1.33", "Hf -1.79 -4.17 -0.02", "Hf 1.80 -4.17 -0.02"], "next_states_found": [{"higher_by_eV": {"HSE06": 0.13}, "net_spin_μB": 0, "structure": "One Ta lies 0.14 Å sideways from a site of Hf, with 1 O at 1.99 Å, 5 S at 2.51 (×2), 2.53 and 2.55 (×2) Å and 6 Hf at 3.41 (×2), 3.49 (×2) and 3.70 (×2) Å. One O lies 0.77 Å inwards and 0.08 Å sideways from a site of S, with 1 Ta at 1.99 Å and 2 Hf at 2.16 Å. The two sites are 2.54 Å apart. The Ta and the O are 1.98 Å apart."}]}], "run_times": ["r²SCAN+rVV10 single point in our DFT code (36 atoms): 14 s on 4 vCPUs (AMD EPYC).", "r²SCAN+rVV10 rough relaxations of the search, up to eight in turn, in our DFT code, 14 runs (36 atoms): 82 to 1,177 s each on 4 vCPUs (AMD EPYC 9755).", "relaxations with a learned potential, and not DFT (36 atoms): 8 s on one shared H100.", "r²SCAN+rVV10 single point in our DFT code, 5 runs (108 atoms): 45 to 283 s each on 16 vCPUs (AMD EPYC, AMD EPYC 9755).", "r²SCAN+rVV10 relaxation in our DFT code, 8 runs (108 atoms): 212 to 706 s each on 16 vCPUs (AMD EPYC 9755, Intel Xeon 6975P-C).", "HSE06 single point in our DFT code (108 atoms): 14 s on one H200.", "HSE06 relaxation in our DFT code, 7 runs (108 atoms): 19 to 50 s each on one H100.", "HSE06 search for a lower electronic state in our DFT code, 4 runs (108 atoms): 64 to 181 s each on one H100.", "r²SCAN+rVV10 search for a lower electronic state in our DFT code, 4 runs (108 atoms): 610 to 1,829 s each on 16 vCPUs (AMD EPYC 9755).", "screened hybrid single point in our DFT code (108 atoms): 819 s on 16 vCPUs (AMD EPYC).", "screened hybrid single point with a search for a lower electronic state in our DFT code, 3 runs (108 atoms): 67 to 222 s each on one H100.", "rev-vdW-DF2 single point in our DFT code (108 atoms): 36 s on 16 vCPUs (AMD EPYC).", "rev-vdW-DF2 relaxation with a search for a lower electronic state in our DFT code, 3 runs (108 atoms): 274 to 668 s each on 16 vCPUs (AMD EPYC 9755).", "r²SCAN+rVV10 spin–orbit single point in our DFT code (108 atoms): 107 s on 32 vCPUs (AMD EPYC).", "r²SCAN+rVV10 spin–orbit single point with a search for a lower electronic state in our DFT code, 3 runs (108 atoms): 27 to 72 s each on one H100."]}